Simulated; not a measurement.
{"film": "amorphous La₂Si₂O₇", "guest": "Ta", "charge": "0", "method": "Plane-wave PAW DFT in our DFT code, at Γ, in fixed periodic cells with one added atom of the guest. Many starts were proposed by a learned potential, and r²SCAN found every structure here, with a cutoff of 330 eV, coarse grids and a held total spin. Energies are single points at those structures, with a free spin and the program's search for lower electronic states, in r²SCAN, r²SCAN+rVV10 and PBEsol at 570 eV, and in HSE06 and DD-PBE0 at 510 eV. (The cutoffs are smooth, and the program's warnings quote their upper ends, 10% higher.) Another method may prefer another site, spin or path than r²SCAN's. DD-PBE0 is PBE0 with 1/ε∞ of exact exchange, here 0.31. A full shell with a wide gap was tested for a magnetic state only in r²SCAN. There is no spin–orbit coupling, and no thermal or zero-point term. A cell's highest filled and lowest empty Kohn–Sham levels are given where they lie at the guest, shifted for its images, which can put them outside the gap.", "cells": "The film is modelled by 6 periodic cells, with no surface, which were chosen from 8 for a low energy, a wide gap and few dangling bonds. First the learned potential PET-MAD-S 1.6 quenched them from the melt at a median rate of about 70 K/ps, with springs to keep hot anions from pairing. r²SCAN, in an earlier build of our DFT code, then aged each by keeping whichever of over 100 local disturbances lowered it, and r²SCAN+rVV10 relaxed it to zero stress. This record uses 2 of them.", "check_against_measurements": "This film and charge haven't been checked. In the method's main check, which it missed, singly charged ions' barriers in SiO₂ and As₂Se₃ were about a quarter too low. Six looser comparisons were from 56% too low to 31% too high, and four disputed or doubtful measurements were missed by factors of 2 to 9.", "known_errors": "Cells' barriers scatter by a median 21% of their mean. A missed chain leaves a barrier too high, and a missed site too low. Searched twice as hard from another seed, 11 barriers under 2.8 eV moved by a mean of 7% (37% at worst). Higher ones are usually too high: 11 moved by a mean of 12% (39% at worst), mostly downwards. The RPA, at r²SCAN's structures, differed from 113 full shells' barriers by a mean of 4%, and VASP's r²SCAN from 14 barriers by 1%. In cells four times as large, 9 barriers at charge +1 moved by a mean of 1.4%, and 3 other saddles weren't found again. Real films have rarer and deeper traps, and other defects, than a few small cells do.", "film_alone": {"atoms_in_a_cell": {"La": 20, "O": 70, "Si": 20}, "density_g_per_cm3": 4.71, "r²SCAN_permittivity_at_Γ_as_a_median_of_three_cells": {"static": 13.55, "optical": 3.24}, "gap_at_Γ_eV": {"r²SCAN": 4.78, "r²SCAN+rVV10": 4.72, "PBEsol": 4.19, "HSE06": 6.01, "DD-PBE0": 7.32}}, "definitions": "A cell's barrier is the highest top on the lowest chain of hops found that takes the guest from its lowest site to a site at least 10 Å away, and counts from the lowest site. The search, in r²SCAN, pulled the guest from the low sites in many directions, ran elastic bands between some of them, converged the saddles that mattered, and relaxed to both sides of each. The other methods were run only at the first site and r²SCAN's one or two highest tops, so they can miss their own highest. It's that atom's own barrier, with no field and no other defect. The charge is the whole cell's, and the barrier has no correction for its images. The film's strain energy is that of its atoms as they stand, with the guest taken away, over the untouched film. Its lasting change compares the last site with the first, each emptied and relaxed. Two of the film's atoms count as bonded up to 0.33 Å over their covalent radii's sum, unless both are Si, Ge, B or P and they share two or more N, O or C neighbours. A bond is listed as broken or made only if their distance also changes by over 0.5 Å, and a metal's contacts with metals, Si or Ge aren't listed.", "this_charge's_mean_energy_over_the_stablest_at_mid-gap_eV": {"r²SCAN": 5.54, "HSE06": 6.59}, "methods_spread_percent_of_r²SCAN's": 10, "methods_agree_on_the_cells'_order": true, "rates": {"about": "log₁₀ of the rate a second of such a move, from each method's mean barrier, with an assumed prefactor of 10¹³ a second, no field, and the film and the charge unchanged. An error of 0.2 eV is 1.5 powers of ten at 400 °C.", "100 °C": {"r²SCAN": -59.9, "r²SCAN+rVV10": -60.1, "PBEsol": -55.2, "HSE06": -60.9, "DD-PBE0": -62.6, "r²SCAN's_slowest_and_fastest_cells": [-67.5, -52.3]}, "400 °C": {"r²SCAN": -27.4, "r²SCAN+rVV10": -27.5, "PBEsol": -24.8, "HSE06": -28.0, "DD-PBE0": -28.9, "r²SCAN's_slowest_and_fastest_cells": [-31.6, -23.2]}}, "by_cell": {"cell 1": {"search": "481 pulls (121 of them drawing together atoms of the film that had lost a bond) and 25 bands met 401 sites and 22 converged saddles, in 32,611 force calls, of which the last 3,491 gained little or nothing.", "r²SCAN": {"first_site": {"film's_bonds_changed": {"broken": {"La–O": 39, "Si–O": 6}, "made": {"La–O": 38, "Si–O": 5}}, "neighbours_Å": "O 1.86, O 2.11, O 2.14, Si 2.54, La 3.85", "guest's_Bader_charge_e": 1.42, "cell's_moment_μB": 3.0, "guest's_Hirshfeld_moment_μB": 1.62, "highest_filled_level": {"over_the_film's_valence_edge_eV": 3.67, "share_on_the_guest": 0.37}, "lowest_empty_level": {"over_the_film's_valence_edge_eV": 4.38, "share_on_the_guest": 0.34}, "film's_strain_energy_eV": 5.76, "atoms_within_3.6_Å_of_the_guest_xyz": "O 0.43 1.80 0.06; O 0.33 -0.93 1.87; O 1.20 -1.69 -0.54; Si -2.52 -0.16 0.33; Si 0.39 -3.12 -0.72; Si 0.31 -0.29 3.41; O 3.13 0.21 1.55; O 0.38 1.31 3.32"}, "highest_top": {"distance_from_the_lowest_site_Å": 3.6, "film's_bonds_changed_since_then": {"broken": {"La–O": 14}, "made": {"La–O": 11, "Si–O": 1}}, "neighbours_Å": "O 2.25, O 2.27, O 2.28, O 2.29, O 2.29, La 2.82, La 2.88", "guest's_Bader_charge_e": 0.96, "cell's_moment_μB": 1.0, "guest's_Hirshfeld_moment_μB": 0.49, "highest_filled_level": {"over_the_film's_valence_edge_eV": 3.92, "share_on_the_guest": 0.49}, "film's_strain_energy_eV": 1.97, "atoms_within_3.6_Å_of_the_guest_xyz": "O 0.73 0.82 -1.97; O -1.67 0.88 -1.26; O 2.06 -0.96 0.07; O -1.73 -1.46 0.30; O 1.64 1.37 0.84; Si -0.72 0.38 -2.54; Si 2.50 0.06 1.28; La -0.78 1.85 1.98; La 0.60 -2.77 -0.49; O -0.95 -1.17 -2.75; La 1.17 3.02 -0.87; O -0.85 3.37 0.12; Si -1.94 -2.71 1.29"}, "hops": [{"top_eV": 4.83, "neighbours_at_the_top_Å": "O 2.25, O 2.27, O 2.28, O 2.29, O 2.29, La 2.82, La 2.88", "next_site_eV": 3.72, "neighbours_there_Å": "O 1.97, O 2.07, O 2.12, O 2.46, Si 2.54", "guest_moves_Å": 5.3, "film's_largest_move_Å": 2.3, "lesser_sites_passed": 3}, {"top_eV": 4.68, "top_is": "the highest point of a pull or a band, as no saddle converged", "neighbours_at_the_top_Å": "O 2.06, O 2.11, O 2.24, Si 2.52, O 2.66, La 2.98", "next_site_eV": 2.73, "neighbours_there_Å": "O 2.07, O 2.24, O 2.25, O 2.25, O 2.32, Si 2.53", "guest_moves_Å": 1.8, "film's_largest_move_Å": 1.6}, {"top_eV": 4.63, "top_is": "the highest point of a pull or a band, as no saddle converged", "neighbours_at_the_top_Å": "O 2.11, O 2.18, O 2.29, O 2.31, O 2.56, Si 2.68", "next_site_eV": 3.28, "neighbours_there_Å": "O 2.14, O 2.19, O 2.26, O 2.29, O 2.47, Si 2.94, La 3.04", "guest_moves_Å": 2.5, "film's_largest_move_Å": 1.1}, {"top_eV": 3.72, "neighbours_at_the_top_Å": "O 2.14, O 2.16, O 2.30, O 2.44, O 2.82, O 2.94, Si 3.08, La 3.10", "next_site_eV": 3.2, "neighbours_there_Å": "O 2.14, O 2.17, O 2.21, O 2.36, La 3.15, La 3.26", "guest_moves_Å": 0.8, "film's_largest_move_Å": 1.6, "lesser_sites_passed": 2}, {"top_eV": 4.76, "top_is": "the highest point of a pull or a band, as no saddle converged", "neighbours_at_the_top_Å": "O 2.13, O 2.21, O 2.21, O 2.52, O 2.84, La 2.90, La 3.21", "next_site_eV": 3.16, "neighbours_there_Å": "O 2.13, O 2.22, O 2.22, O 2.29, O 2.34, La 2.91, La 3.05, La 3.56", "guest_moves_Å": 4.0, "film's_largest_move_Å": 1.3, "lesser_sites_passed": 1}, {"top_eV": 3.58, "neighbours_at_the_top_Å": "O 2.13, O 2.17, O 2.27, O 2.34, O 2.37, Si 2.57, La 2.96, La 3.11", "next_site_eV": 2.47, "neighbours_there_Å": "O 2.11, O 2.14, O 2.17, O 2.44, O 2.45, Si 2.54", "guest_moves_Å": 0.5, "film's_largest_move_Å": 1.2}], "film's_bonds_changed_at_the_end": {"broken": {"La–O": 17, "Si–O": 1}, "made": {"La–O": 11, "Si–O": 1}}, "lasting_change_in_the_film_eV": -0.24}}, "cell 2": {"search": "208 pulls (57 of them drawing together atoms of the film that had lost a bond) and 9 bands met 200 sites and 6 converged saddles, in 12,944 force calls, of which the last 7,859 gained little or nothing.", "r²SCAN": {"lowest_site": {"film's_bonds_changed": {"broken": {"La–O": 8, "Si–O": 3}, "made": {"La–O": 10, "Si–O": 1}}, "neighbours_Å": "O 1.88, O 2.01, O 2.03, O 2.09, O 2.15", "guest's_Bader_charge_e": 2.28, "cell's_moment_μB": 1.0, "guest's_Hirshfeld_moment_μB": 0.55, "highest_filled_level": {"over_the_film's_valence_edge_eV": 3.04, "share_on_the_guest": 0.42}, "lowest_empty_level": {"over_the_film's_valence_edge_eV": 4.18, "share_on_the_guest": 0.32}, "film's_strain_energy_eV": 11.45, "atoms_within_3.6_Å_of_the_guest_xyz": "O 0.14 1.18 1.46; O 1.98 -0.31 -0.03; O -0.27 -1.64 1.17; O -2.06 0.20 0.33; O -0.39 -1.20 -1.74; Si 0.19 0.23 -2.62; O 0.38 3.00 -0.83; Si -3.17 -0.80 -0.33; La -2.19 2.19 -1.26; La 1.52 -0.92 2.91; La -2.03 0.28 2.76; La 2.69 2.04 -1.08; Si 3.41 -0.99 0.31; La -0.42 -3.56 -0.11; O -2.67 -2.33 -0.56"}, "highest_top": {"distance_from_the_lowest_site_Å": 8.2, "film's_bonds_changed_since_then": {"broken": {"La–O": 23}, "made": {"La–O": 18}}, "neighbours_Å": "O 1.75, O 1.90, O 2.02, O 2.02, O 2.76, La 3.73", "guest's_Bader_charge_e": 2.34, "cell's_moment_μB": 1.0, "guest's_Hirshfeld_moment_μB": 0.49, "lowest_empty_level": {"over_the_film's_valence_edge_eV": 3.78, "share_on_the_guest": 0.36}, "film's_strain_energy_eV": 18.41, "atoms_within_3.6_Å_of_the_guest_xyz": "O -0.03 -1.32 -1.14; O -1.54 0.96 -0.58; O 1.25 1.25 -0.97; O 1.64 -0.73 0.92; O -0.28 1.24 2.45; Si 1.95 -2.19 0.24; Si -1.98 1.05 -2.25; O -0.96 0.09 -3.10; O 0.68 -3.14 0.54; La -0.16 3.43 -0.61; La 1.45 -0.60 -3.12; O 2.43 -2.19 -1.28"}, "hops": [{"top_eV": 1.95, "neighbours_at_the_top_Å": "O 1.89, O 1.91, O 2.09, O 2.17, O 2.72, Si 2.79, O 2.93", "next_site_eV": 1.2, "neighbours_there_Å": "O 1.92, O 1.94, O 1.95, O 2.20, O 2.23, Si 2.77", "guest_moves_Å": 0.7, "film's_largest_move_Å": 1.9, "lesser_sites_passed": 1}, {"top_eV": 3.72, "top_is": "the highest point of a pull or a band, as no saddle converged", "neighbours_at_the_top_Å": "O 1.84, O 1.90, O 2.00, O 2.26, O 2.62, O 2.84, O 2.89", "next_site_eV": 1.2, "neighbours_there_Å": "O 1.80, O 1.86, O 1.92, O 1.95, O 2.33, O 2.76", "guest_moves_Å": 2.9, "film's_largest_move_Å": 2.0, "lesser_sites_passed": 2}, {"top_eV": 2.35, "neighbours_at_the_top_Å": "O 1.90, O 2.04, O 2.12, O 2.15, O 2.17, O 2.27, O 2.52", "next_site_eV": 0.52, "neighbours_there_Å": "O 1.85, O 2.00, O 2.10, O 2.10, O 2.22, O 2.24", "guest_moves_Å": 0.9, "film's_largest_move_Å": 3.4}, {"top_eV": 5.07, "top_is": "the highest point of a pull or a band, as no saddle converged", "neighbours_at_the_top_Å": "O 1.85, O 2.05, O 2.07, O 2.12, O 2.13, O 2.45", "next_site_eV": 4.25, "neighbours_there_Å": "O 1.91, O 1.97, O 2.04, O 2.10, O 2.11, O 2.37", "guest_moves_Å": 3.5, "film's_largest_move_Å": 1.7, "lesser_sites_passed": 2}, {"neighbours_at_the_top_Å": "O 1.75, O 1.90, O 2.02, O 2.02, O 2.76, La 3.73", "next_site_eV": 3.42, "neighbours_there_Å": "O 1.90, O 1.99, O 2.00, O 2.10, O 2.13", "guest_moves_Å": 2.7, "film's_largest_move_Å": 3.0, "lesser_sites_passed": 5}, {"top_eV": 5.33, "neighbours_at_the_top_Å": "O 2.03, O 2.03, O 2.05, O 2.26, O 2.30, O 2.61, O 2.71, La 3.09", "next_site_eV": 5.18, "neighbours_there_Å": "O 2.03, O 2.06, O 2.08, O 2.12, O 2.19, O 2.39", "guest_moves_Å": 1.8, "film's_largest_move_Å": 1.3, "lesser_sites_passed": 1}], "film's_bonds_changed_at_the_end": {"broken": {"La–O": 22, "Si–O": 1}, "made": {"La–O": 22, "Si–O": 2}}, "lasting_change_in_the_film_eV": 2.29}}}, "doubts": ["Some of these results are doubtful; see the notes after them."], "notes_on_the_results": {"doubts": ["At the highest top in cell 1, the state in r²SCAN, r²SCAN+rVV10, PBEsol, HSE06 and DD-PBE0 has a moment of about 1 μB, but the structure was found with 3.", "At the lowest site in cell 2, in r²SCAN, r²SCAN+rVV10 and HSE06, an electron lies in the film, away from the guest.", "At the highest top in cell 2, in r²SCAN, r²SCAN+rVV10, PBEsol, HSE06 and DD-PBE0, an electron lies in the film, away from the guest.", "In cell 2 the guest leaves the film damaged, so a lower way probably exists, which may be a collective one."]}, "run_times": ["further relaxations at one charge, in r²SCAN at the searches' cutoff, in our DFT code, 2 runs (111 atoms): 244 to 245 s each on one H100.", "a stretch of the search for hops, in r²SCAN at the searches' cutoff, in our DFT code, 5 runs (111 atoms): 928 to 4,292 s each on one H100.", "searches for saddles and their ends with a learned potential, and not DFT, 4 runs (111 atoms): 395 to 943 s each on one shared H100.", "single points in r²SCAN, with the search for lower states, in our DFT code, 8 runs (110 to 111 atoms): 228 to 1,938 s each on 8 vCPUs (AMD EPYC 9755).", "single points in r²SCAN, then r²SCAN+rVV10, then PBEsol, with the search for lower states, in our DFT code, 5 runs (111 atoms): 334 to 795 s each on 8 vCPUs (AMD EPYC 9755).", "single points in HSE06, then DD-PBE0, with the search for lower states, in our DFT code, 5 runs (111 atoms): 33 to 57 s each on one H100.", "relaxations of the film with the guest taken out, in r²SCAN at the searches' cutoff, in our DFT code, 2 runs (110 atoms): 637 to 749 s each on 4 vCPUs (AMD EPYC 9755)."]}